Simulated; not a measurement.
{"formula": "SrGa2S4", "space_group": "Fddd", "property": "an insulator's band gap by Slater's half-occupation idea, a semilocal stand-in for GW", "method": {"name": "the DFT-1/2 method, starting from the crystal as relaxed in r²SCAN", "program": "VASP 6.6.1; Quantum ESPRESSO 7.5 for the free atoms' tabulated potentials", "run_in": "PBEsol-1/2", "in_general": "Ferreira, Marques and Teles's method (2008) adds to PBEsol the change in an atom's potential on losing half an electron, cut off to give the widest gap. It is self-consistent, without spin–orbit coupling. Against Tran and Blaha's measured gaps (2017), ours average 0.3 eV too wide for 32 semiconductors (at worst 1.0), and too narrow for five wide-gap oxides (0.5), seven wide-gap halides (1.0), and copper(I) oxide and halides (0.9). Quantum ESPRESSO's atomic code gives that change in the potential, and VASP the levels. Our own scripts trim the change, add it to the PAW data, choose the shells and radii, and find the band edges.", "caveats": ["Its base functional and its rule for d shells were kept here partly because the alternatives overshot measured gaps further, and this crystal may have been among those compared."]}, "values": {"band_gap_in_PBEsol-1/2_in_eV": 4.1, "excess_of_the_least_direct_gap_over_the_band_gap_in_PBEsol-1/2_in_eV": 0}, "structure": {"origin_choice": 2, "cell": {"a": 12.257, "b": 20.592, "c": 21.041}, "sites": [["Sr", "8a", 0.125, 0.125, 0.125], ["Sr", "8b", 0.125, 0.125, 0.625], ["Sr", "16g", 0.125, 0.125, 0.3733], ["Ga", "32h", 0.0858, 0.3037, 0.2498], ["Ga", "32h", 0.1235, 0.2627, 0.7505], ["S", "32h", 0.0011, 0, 0.9182], ["S", "32h", 0.0012, 0.2503, 0.6685], ["S", "32h", 0.0062, 0.3451, 0.499], ["S", "32h", 0.0149, 0.0773, 0.751]], "relaxed_in": "r²SCAN", "starting_structure": "a calculated one from the Materials Project"}, "notes_on_the_results": {"notes": ["Band gap in PBEsol-1/2, by VASP, on the structure that r²SCAN gave: 4.10 eV, direct, at a point near k = (0, 0.44, 0). Here k is in the reciprocal axes of the conventional cell.", "In plain PBEsol, the valence top's projection on the atoms' orbitals is 90% S p. Half an electron was taken from S 3p.", "The radius was scanned on a coarser k-mesh, where plain PBEsol gives a gap of 2.81 eV. With S 3p's potential cut off at 1.57, 1.83 and 2.14 Å, the gap is 4.00, 4.09 and 3.89 eV, so 1.78 Å was taken, at the peak of a curve through those.", "With the correction, the projection is 91% S p at the valence top, and 53% Ga s, 24% S p and 11% S d at the conduction bottom.", "Band gap in r²SCAN itself, by our DFT code in the ground state: 3.27 eV, indirect, from a point near k = (0, 0.78, 0) to Γ."]}, "run_times": {"this_calculation": ["VASP, PBEsol-1/2 ground state and band-edge search, with the coarser runs that choose the correction (56 atoms, 2×2×2 k-mesh): 81 min on 16 vCPUs (AMD EPYC)."]}}